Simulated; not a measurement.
{"formula": "KYC8O8", "space_group": "P4/mcc", "property": "effective masses", "method": {"name": "r²SCAN without spin–orbit coupling or phonons, as the bare bands' conductivity masses, averaged over each edge's carriers at 300 K", "program": "The DFT code and BoltzTraP2 26.3.1", "known_error": "In our tests against HSE06 with spin–orbit coupling, r²SCAN's mean masses were 8% off for the electrons of 12 semiconductors and 13% off for the holes of nine, which were mostly too light."}, "notes": ["A carrier's mass is the harmonic mean over directions.", "The distance to the next band is the least at one k-point, among the states within 0.1 eV of the edge.", "The remaining notes are on the crystal's structure and ground state.", "The gap in r²SCAN is typically 20 to 30% too narrow, by our tests."], "structure": {"cell": {"a": 6.187, "c": 11.616}, "sites": [["K", "2a", 0, 0, 0.25], ["Y", "2c", 0.5, 0.5, 0.25], ["C", "16n", 0.098, 0.4341, 0.0631], ["O", "16n", 0.2148, 0.352, 0.1395]], "relaxed_in": "r²SCAN", "starting_structure": "a measured one from the Crystallography Open Database"}, "values": {"electron_mass_mₑ": 1.4, "electron_masses_by_direction_mₑ": {"in the ab plane": 1.4, "along c": 1.3}, "electron_density_of_states_mass_mₑ": 1.3, "effective_density_of_conduction_states_at_300_K_per_cm3": 3.5e+19, "conduction_bottom_at": "M", "distance_to_the_next_conduction_band_eV": 0.18, "hole_mass_mₑ": 2.7, "hole_masses_by_direction_mₑ": {"in the ab plane": 11, "along c": 1.1}, "hole_density_of_states_mass_mₑ": 8.2, "effective_density_of_valence_states_at_300_K_per_cm3": 5.9e+20, "valence_top_at": "X", "distance_to_the_next_valence_band_eV": 0.0}, "ground_state": {"method": "r²SCAN", "program": "dft", "energy_above_hull_meV_per_atom": 336, "magnetic_order": "none"}, "run_times": {"this_property": ["r²SCAN single point with band energies, 5 runs (36 atoms, 32 k-points): from 10 s (bands at 24 k-points) to 31 s (bands at 320 k-points) on 16 vCPUs (AMD EPYC), summing to 1.9 min.", "r²SCAN single point with band energies (36 atoms, 32 k-points, bands at 5 k-points): 15 s on 4 vCPUs (AMD EPYC).", "BoltzTraP2, band interpolation and Boltzmann transport (36 atoms, 10 bands, 363 irreducible k-points): 9 s on 4 vCPUs (AMD EPYC).", "Together these used 33 vCPU-minutes."]}}